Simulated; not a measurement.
{"fragment": "MoF2", "formula": "MoF2", "covered_by": "O*, 7 in the cell, or 6.2 a nm²", "face": "Mo(110)", "about": "Part of a network of reactions for the thermal atomic layer deposition of Mo on itself. The slab was cut from the crystal at rev-vdW-DF2's lattice (a = 3.149 Å), and is 6.7 Å thick, with its lowest 50% of atoms held. In rev-vdW-DF2's tests of this slab with Cl, CO and an adatom, a finer k-mesh than the energies' moved an energy of adsorption by up to 0.03 eV (1.5%), a wider cell (where the site was the same) by 0.02 eV (0.8%), and more held layers by 0.02 eV (0.9%), where the percentages are of those energies' mean size. ", "method": "Plane-wave PAW DFT in our DFT code. rev-vdW-DF2 made the structures and vibrations, from starts that learned potentials proposed, and r²SCAN+rVV10, optB88-vdW and RPBE are single points on those structures. optB88-vdW is close kin to rev-vdW-DF2, so their agreement shows little. RPBE has no dispersion, so it binds large fragments too weakly, to the slab and to each other. A star marks what is adsorbed. Energies are electronic, with no zero-point energy unless they say so. PET-MAD ran with D3 dispersion. The slab is Mo64, with its lowest 32 atoms held, in a cell of 1.12 nm² by 22.5 Å, with a dipole correction. Its k-mesh is 2×2 shifted for structures and 3×3 for energies, which are extrapolated from a Gaussian smearing of 0.2 eV. Each energy had a search for lower electronic states. rev-vdW-DF2's also tested for a magnet, and the other methods have spin only where it found one. In a bond or a structure the slab's atoms are marked (s) and the layer's (l), and z is from the slab's highest atom under the layer alone. Atoms count as bonded within 1.22 times the sum of their covalent radii plus 0.1 Å, and hollows of different stacking aren't told apart. Wavenumbers are with the slab held still, so by the reduced mass the stretch of a bond to one of its atoms is too low, by up to about half where that atom is much the lighter. The layer is held still too, so the stretch of a heavy atom's bond to one of its light atoms can be several times too low. The layer's copies are spectators, and whatever the equation names is added to them. Every structure has that same count, which stay whole on the slab but are arranged anew, and its energy is taken against the layer alone, as its own search arranged it, which needn't be the lowest way. What is added can squeeze the spectators into the rest of a small cell, which can cost more than on a wide face at this coverage. Only a metal atom that is added, bare or in a complex, may bond to spectators, and not if one of its ligands is their like. Any other bond to one counts as another species, and so as another step. Whether such a layer would form, or last at a process's temperature, isn't tested here.", "the_layer_alone_in_rev-vdW-DF2": {"copies_by_their_bonds": {"O to 3 Mo": 7}}, "known_errors": ["Against 9 binding energies of H, O and small molecules on Ru, Rh and Ir, derived from measurements, the mean absolute error was 0.33 eV (29% of the mean size) in rev-vdW-DF2, 0.49 (43%) in r²SCAN+rVV10, 0.33 (29%) in optB88-vdW and 0.29 (25%) in RPBE. In rev-vdW-DF2, all of them were too strong. RPBE's error is mostly that of NH₃ and two alkanes, which it binds too weakly or not at all. In rev-vdW-DF2, 7 differences between them of over 0.2 eV (0.61 on average) were 25% off, and 100% had the right sign. So rev-vdW-DF2 missed our pass mark (0.2 eV and 25%, with differences under 50% off and 85% right in sign). Trends between faces are barely tested. No measured case had a halogen, a precursor or a large ligand, or was on Mo or a compound.", "In all 26 whole reactions that were checked against tabulated enthalpies (of metal halides, carbonyls and RuO₄), all four methods put the way from the gaseous precursor to the film too far uphill, by a mean 1.6 to 1.9 eV a molecule (47% to 57% of the mean size). Their spread doesn't show this error, and how it's shared among the steps is unknown.", "That check is of clean faces. Among spectators only two values were checked, water's binding among O on Ru and CO's barrier to burning among O on Rh (with 0.44 of a layer, against the measured 0.5), and the mean absolute error was 0.18 eV (20% of the mean size) in rev-vdW-DF2, 0.33 (37%) in r²SCAN+rVV10, 0.18 (21%) in optB88-vdW and 0.27 (30%) in RPBE. These are too few for a pass.", "A lower arrangement may exist. A fragment that is no step's reactant has seldom had such a start.", "Of 161 random states and tops on covered faces, a search twice as long from another seed found one lower by over 0.1 eV for 29 (18%), by 1.12 eV at most, and only a higher one for 25. It found one for 1 of the 2 that had none.", "In 14 random cases with no spin in the narrower cells, VASP's r²SCAN+rVV10 gave the saddles' heights over their two ends within 0.008 eV of this program's on average (1.0% of their mean size), and 0.04 eV at worst."], "search": "The learned potential PET-MAD relaxed 72 starts, and then 32 changes to the lowest. Some were set aside, as it broke up (4 starts). Another learned potential relaxed the lowest again. DFT relaxed 5 of the proposed structures.", "reaction": "Mo(solid) + 2 HF(g) → MoF2* + H2(g)", "its_energy_eV": {"covered": {"rev-vdW-DF2": -0.95, "r²SCAN+rVV10": -1.11, "optB88-vdW": -1.14, "RPBE": -0.39, "range": "0.75 eV, 84% of their mean size (0.19 eV without RPBE)", "signs": "agree"}, "clean": {"rev-vdW-DF2": -1.92, "r²SCAN+rVV10": -2.14, "optB88-vdW": -2.18, "RPBE": -1.42}}, "rise_from_the_clean_face_eV": {"rev-vdW-DF2": 0.97, "r²SCAN+rVV10": 1.02, "optB88-vdW": 1.04, "RPBE": 1.03, "range": "0.07 eV, 7% of their mean size (0.07 eV without RPBE)", "signs": "agree"}, "in_rev-vdW-DF2": {"bonded": "Mo to 4 Mo; F to 1 Mo (×2)", "bonded_on_the_clean_face": "Mo to 4 Mo; F to 1 Mo (×2)", "bonds_to_the_slab_Å": {"Mo1–Mo(s)": [2.44, 2.51, 2.81, 2.9], "F2–Mo(s)": [2.21], "F3–Mo(s)": [2.23]}, "own_bonds_Å": {"Mo1–F2": 2.01, "Mo1–F3": 2.0}, "bader_charge_e": -0.67, "bader_charges_e": {"Mo1": 0.71, "F2": -0.69, "F3": -0.69}, "work_function_eV": {"the_layer_alone": 5.21, "with_it": 5.13}, "wavenumbers_cm-1": "100 104 138 184 201 218 255 467 498", "to_the_nearest_spectators_Å": ["F2–O(l) 3.17", "F3–O(l) 3.28", "Mo1–O(l) 3.47"], "structure_Å": "Mo1 0.00 0.00 1.82; F2 -1.63 1.13 2.18; F3 1.55 -1.21 2.18; Mo(s) -0.97 -1.46 0.01; Mo(s) -1.84 1.05 -0.02; Mo(s) 1.74 -1.39 -0.03; Mo(s) 0.88 1.18 -0.12; O(l) -4.16 2.73 1.16; O(l) 4.08 -3.05 1.18; O(l) -1.29 -3.15 1.12"}, "run_times": ["a search for a fragment's layers with the learned potential PET-MAD (89 atoms): 1,288 s on 16 vCPUs (AMD EPYC).", "anneals by molecular dynamics, and relaxations with a learned potential, and not DFT (71 atoms): 128 s on one shared H100.", "relaxations with a learned potential, and not DFT, 2 runs (71 to 74 atoms): 1 to 2 s each on one shared H100.", "rev-vdW-DF2 relaxation of a slab in our DFT code, 10 runs (71 to 74 atoms): 40 to 505 s each on 16 vCPUs (AMD EPYC, Intel Xeon).", "rev-vdW-DF2 single point on a slab in our DFT code, with a search for lower electronic states, 4 runs (71 to 74 atoms): 17 to 609 s each on 16 vCPUs (AMD EPYC, Intel Xeon).", "a search for a fragment's poses with the learned potential PET-MAD (67 atoms): 107 s on 16 vCPUs (AMD EPYC).", "a search for a fragment's poses among spectators with the learned potential PET-MAD (74 atoms): 361 s on 16 vCPUs (Intel Xeon).", "r²SCAN+rVV10 single point on a slab in our DFT code, with a search for lower electronic states, 2 runs (71 to 74 atoms): 104 to 485 s each on 16 vCPUs (AMD EPYC, Intel Xeon).", "optB88-vdW single point on a slab in our DFT code, with a search for lower electronic states, 2 runs (71 to 74 atoms): 49 to 56 s each on 16 vCPUs (AMD EPYC, Intel Xeon).", "RPBE single point on a slab in our DFT code, with a search for lower electronic states, 2 runs (71 to 74 atoms): 33 to 34 s each on 16 vCPUs (AMD EPYC).", "rev-vdW-DF2 force constants of an adsorbate by finite differences in our DFT code (74 atoms): 707 s on 16 vCPUs (Intel Xeon)."]}